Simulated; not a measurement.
{"material": "amorphous SiO₂/largely crystalline HfO₂ with an oxide layer of 75% Y and 25% P", "family": "dipole layers between amorphous silica and largely crystalline hafnia", "design": {"dopant": "P", "codopant": "Y", "share": 75}, "added_cations_1e14_per_cm2": {"P": 1.81, "Y": 5.44}, "method": "Learned potentials made this structure. NEP89 quenched the two films, and PET-MAD relaxed them, and then, with every mass set to 25 u, melted the middle of the stack at 5000 K, held it at 3200 K for 4.5 ps, cooled it to 1400 K in 9 ps and then to 100 K, and relaxed it. r²SCAN at 500 eV (PAW, Γ point, dipole correction) then relaxed it for up to 12 steps, towards 0.12 eV/Å. Atoms tagged 0 stayed where the potentials put them, and those tagged 2 moved as one body. The undoped stacks' and crystalline oxides' values were calculated beforehand in the DFT code, with the same PAW files. A threshold shift is the vacuum step of a blank, which is the same stack with a layer of HfO₂, less this stack's. In trials with P alone, no chain of bonds joined the silica to the hafnia in 3 of 16 cells. The shift of such a cell is that of two separate faces with the oxide between them, and not of a bonded gate stack.", "check_against_measurements": "This method missed its check: for six elements, differences between mean shifts were 0.32 V off, where 0.25 was allowed and predicting no change gives 0.44. That supports a large change's direction, and not its size. The other quantities are unchecked. No measured shift was compared for P. Measured with Y alone, in other stacks: −0.14 V for 0.1 nm of its oxide, and −0.22 V for 0.7 nm (Zheng et al., IEEE Transactions on Electron Devices, 2022).", "limits": "There is no silicon channel, gate metal or fixed charge, and the layer was put at the interface by hand. The potentials have no explicit long-range electrostatics. PET-MAD's energies favour large dipoles more than r²SCAN's do, so it probably exaggerates differences between layers. The slab's free faces can set its gap. The melt's height is fixed by an assumed volume for each oxide, which the added thickness mostly repeats.", "note": "This is one small glass. Its step scatters from glass to glass by 0.6 to 1.2 V, depending on the layer, so only the mean of many is a prediction. A state's shares are as the DFT code divides it among the atoms, and another division would give other shares.", "zero_of_the_shifts": "The blank only adds HfO₂ to HfO₂, which should shift nothing, yet its vacuum step lies 0.26 ± 0.05 V from that of the stack with no layer, for an unknown cause. So the zero of these shifts is unsure by about that much, and those from the blank were mostly more negative than the measured ones.", "threshold_shift_of_all_cells_V": {"mean": -0.339, "standard_error": 0.076, "cells": 128, "mean_from_the_stack_with_no_layer": -0.074}, "r2SCAN": {"vacuum_step_hafnia_less_silica_eV": 0.094, "slab_gap_eV": 4.144, "highest_filled_state_shares": {"Si": 0.0, "O": 0.96, "Hf": 0.04, "Y": 0.0, "P": 0.0}, "lowest_empty_state_shares": {"Si": 0.15, "O": 0.54, "Hf": 0.17, "Y": 0.14, "P": 0.0}, "threshold_shift_V": -0.49, "largest_force_left_eV_per_angstrom": 0.514, "dopants": {"P": {"effective_coordination_number": 3.97, "oxygen_bond_angstrom": 1.539, "share_of_its_oxygens_on_Si": 0.38, "share_of_its_oxygens_on_Hf": 0.0}, "Y": {"effective_coordination_number": 5.22, "oxygen_bond_angstrom": 2.271, "share_of_its_oxygens_on_Si": 0.43, "share_of_its_oxygens_on_Hf": 0.5}}, "Si_O_Si_bridges": 40, "oxygens_on_one_Si": 16, "O_O_bonds": 0}, "structure_from_the_learned_potentials": {"cell_angstrom": [10.5, 10.5, 31.0], "elements": "Si O O Si Si Si Si O O Si Si O Si O O O O O O Si O O Si O O O O Si O Si O Si O O O O O O Si O O O Si O Si O Si Si O Si O Si Si O O Si O O O O O O O Si O Si O O O O O O O O O O Hf O O O O O O Hf Hf O Hf Hf Hf Hf O Hf O O Hf Hf Hf O O O O O O Hf Hf O O O O O O O Hf O O Hf O O O O O Hf O Hf O O O O O O O Hf O Hf O Hf Hf O O O Hf O Hf Hf O O Y Y O Y O O O O O O P O O Y Y Y O P O O", "tags": "1110011111001010100011011001101010001010101110000111001010011011011101011112112112111111121112112111212211211121221112212111221212211211211122111111111111111111111111", "positions_angstrom": [[3.066, 3.071, 17.357], [3.394, 4.045, 11.061], [3.207, 8.834, 12.248], [3.596, 3.694, 6.861], [5.059, 10.08, 8.681], [6.081, 6.693, 10.886], [2.459, 4.782, 12.194], [1.656, 0.708, 14.271], [2.858, 2.355, 15.873], [2.48, 7.778, 13.231], [6.963, 6.134, 8.448], [6.933, 4.547, 8.739], [0.471, 10.036, 13.945], [4.485, 0.013, 5.47], [4.988, 5.706, 10.215], [4.47, 0.942, 7.985], [4.51, 5.081, 15.691], [0.477, 1.61, 8.128], [4.698, 9.013, 7.533], [1.615, 8.083, 7.32], [5.472, 4.845, 13.251], [10.216, 6.027, 9.59], [4.222, 6.594, 6.814], [0.291, 1.986, 11.097], [9.037, 3.839, 10.444], [10.227, 4.294, 7.47], [6.672, 10.283, 8.847], [4.623, 9.287, 11.642], [7.181, 5.754, 11.704], [5.058, 1.201, 6.467], [0.04, 5.603, 14.705], [3.952, 9.093, 6.069], [9.914, 10.424, 9.936], [4.401, 7.62, 5.533], [2.312, 8.982, 6.11], [0.42, 6.954, 7.247], [2.237, 6.403, 12.286], [8.428, 6.353, 7.746], [6.993, 5.339, 13.289], [5.656, 6.439, 7.556], [1.092, 8.573, 13.603], [4.059, 3.789, 8.408], [4.481, 4.165, 14.36], [5.248, 2.719, 14.607], [7.519, 3.368, 9.709], [4.502, 2.638, 6.017], [7.608, 0.792, 7.948], [0.862, 3.185, 7.945], [8.03, 2.126, 8.82], [8.053, 8.057, 13.689], [3.188, 7.349, 14.572], [0.263, 3.478, 10.571], [9.959, 5.845, 7.986], [2.048, 3.235, 6.845], [10.191, 10.492, 12.626], [10.395, 0.1, 8.382], [7.008, 7.188, 9.671], [1.39, 3.783, 9.372], [3.802, 5.15, 6.212], [4.401, 9.634, 10.066], [5.26, 0.018, 12.398], [8.996, 0.065, 7.519], [2.24, 4.452, 17.344], [4.616, 4.122, 9.949], [0.916, 9.347, 8.121], [9.703, 0.773, 11.302], [5.986, 3.186, 10.45], [5.55, 7.911, 11.755], [6.688, 1.162, 6.632], [0.844, 4.399, 11.82], [2.917, 7.122, 7.728], [8.727, 7.802, 12.29], [1.384, 0.774, 21.435], [1.41, 3.646, 20.872], [4.191, 2.635, 21.18], [6.763, 0.22, 25.53], [5.498, 9.269, 17.854], [7.219, 6.38, 19.372], [8.693, 5.996, 23.89], [4.65, 0.441, 19.07], [1.115, 8.073, 21.282], [9.957, 3.956, 23.148], [1.819, 6.37, 18.959], [8.345, 4.221, 19.569], [8.345, 8.083, 19.895], [7.279, 2.424, 18.45], [2.347, 0.562, 19.69], [5.585, 6.373, 20.77], [0.232, 2.348, 22.175], [5.291, 5.796, 24.399], [9.108, 7.464, 21.722], [5.609, 2.274, 22.648], [2.298, 9.212, 18.956], [3.604, 9.388, 24.358], [5.653, 9.967, 20.842], [10.356, 5.926, 22.523], [7.63, 7.574, 23.183], [4.693, 3.077, 17.586], [9.064, 9.919, 20.825], [6.353, 4.202, 20.287], [6.675, 4.798, 25.373], [9.696, 8.017, 18.629], [0.395, 7.497, 23.653], [5.523, 9.839, 24.339], [8.84, 0.869, 19.468], [2.517, 2.368, 18.7], [7.437, 2.663, 23.44], [6.292, 5.981, 22.605], [3.744, 10.381, 21.437], [3.754, 7.543, 22.104], [2.015, 2.459, 23.274], [7.006, 9.616, 19.235], [2.767, 0.531, 23.102], [6.089, 7.867, 24.509], [4.792, 8.19, 19.74], [6.311, 2.438, 16.379], [3.802, 5.44, 20.639], [6.409, 0.252, 22.722], [4.649, 4.083, 23.376], [8.905, 0.179, 17.582], [3.537, 6.528, 24.901], [2.999, 4.161, 22.124], [7.103, 8.513, 16.756], [7.982, 10.196, 15.929], [8.572, 9.254, 23.801], [9.916, 0.788, 23.245], [6.049, 0.358, 16.606], [8.928, 2.383, 25.479], [6.615, 8.24, 21.499], [1.864, 5.622, 22.867], [4.484, 1.274, 23.926], [0.964, 4.603, 19.137], [9.781, 4.046, 18.112], [8.205, 0.912, 24.36], [7.806, 1.678, 15.176], [10.273, 9.247, 22.486], [8.33, 4.039, 24.574], [9.189, 2.602, 20.562], [7.012, 6.784, 14.149], [7.186, 4.216, 16.379], [2.487, 7.655, 23.657], [1.482, 9.586, 23.406], [5.42, 2.527, 19.516], [2.696, 7.639, 20.264], [4.714, 7.518, 17.172], [10.052, 10.084, 15.28], [2.9, 6.49, 16.496], [6.764, 1.232, 13.116], [9.856, 5.27, 20.445], [0.354, 9.447, 17.582], [8.22, 4.403, 13.634], [8.938, 6.082, 16.488], [1.833, 0.356, 16.724], [0.38, 2.311, 15.756], [7.472, 9.537, 13.976], [0.334, 0.654, 19.122], [10.019, 6.723, 15.609], [6.487, 1.42, 20.758], [8.218, 1.314, 11.585], [6.542, 6.364, 16.517], [9.572, 6.008, 11.556], [9.275, 3.874, 15.688], [9.231, 7.821, 14.825], [1.597, 1.415, 15.674], [0.685, 7.403, 16.333], [3.008, 4.188, 13.611]]}, "structure_after_r2SCAN": {"cell_angstrom": [10.5, 10.5, 31.0], "elements": "Si O O Si Si Si Si O O Si Si O Si O O O O O O Si O O Si O O O O Si O Si O Si O O O O O O Si O O O Si O Si O Si Si O Si O Si Si O O Si O O O O O O O Si O Si O O O O O O O O O O Hf O O O O O O Hf Hf O Hf Hf Hf Hf O Hf O O Hf Hf Hf O O O O O O Hf Hf O O O O O O O Hf O O Hf O O O O O Hf O Hf O O O O O O O Hf O Hf O Hf Hf O O O Hf O Hf Hf O O Y Y O Y O O O O O O P O O Y Y Y O P O O", "tags": "1110011111001010100011011001101010001010101110000111001010011011011101011112112112111111121112112111212211211121221112212111221212211211211122111111111111111111111111", "positions_angstrom": [[2.727, 2.743, 17.173], [3.388, 3.959, 11.046], [3.213, 8.818, 12.288], [3.596, 3.694, 6.861], [5.059, 10.08, 8.681], [6.086, 6.643, 10.897], [2.413, 4.714, 12.117], [1.5, 0.323, 14.133], [2.629, 1.955, 15.722], [2.372, 7.699, 13.103], [6.963, 6.134, 8.448], [6.933, 4.547, 8.739], [0.221, 9.793, 13.748], [4.485, 0.013, 5.47], [4.959, 5.686, 10.22], [4.47, 0.942, 7.985], [4.4, 4.93, 15.604], [0.477, 1.61, 8.128], [4.698, 9.013, 7.533], [1.615, 8.083, 7.32], [5.202, 4.715, 13.058], [10.238, 6.021, 9.588], [4.222, 6.594, 6.814], [0.229, 1.973, 11.054], [9.03, 3.869, 10.428], [10.227, 4.294, 7.47], [6.672, 10.283, 8.847], [4.627, 9.275, 11.643], [7.146, 5.598, 11.667], [5.058, 1.201, 6.467], [-0.492, 5.633, 13.959], [3.952, 9.093, 6.069], [9.857, 10.411, 9.901], [4.401, 7.62, 5.533], [2.312, 8.982, 6.11], [0.42, 6.954, 7.247], [2.22, 6.345, 12.12], [8.428, 6.353, 7.746], [6.772, 5.06, 13.169], [5.656, 6.439, 7.556], [0.848, 8.353, 13.235], [4.059, 3.789, 8.408], [4.311, 4.055, 14.256], [5.024, 2.603, 14.519], [7.534, 3.373, 9.72], [4.502, 2.638, 6.017], [7.608, 0.792, 7.948], [0.862, 3.185, 7.945], [8.03, 2.126, 8.82], [7.724, 7.816, 13.62], [2.908, 7.245, 14.512], [0.201, 3.478, 10.537], [9.959, 5.845, 7.986], [2.048, 3.235, 6.845], [9.955, 10.423, 12.506], [10.395, 0.1, 8.382], [6.986, 7.17, 9.682], [1.39, 3.783, 9.372], [3.802, 5.15, 6.212], [4.398, 9.578, 10.05], [5.25, 0.071, 12.304], [8.996, 0.065, 7.519], [1.928, 4.126, 17.056], [4.612, 4.103, 9.946], [0.916, 9.347, 8.121], [9.59, 0.805, 11.221], [5.984, 3.17, 10.455], [5.541, 7.87, 11.767], [6.688, 1.162, 6.632], [0.819, 4.338, 11.792], [2.917, 7.122, 7.728], [8.528, 7.71, 12.271], [0.955, 0.331, 21.213], [0.954, 3.22, 20.689], [3.748, 2.224, 20.972], [6.297, -0.258, 25.324], [5.12, 8.98, 17.661], [6.613, 6.175, 18.953], [8.227, 5.518, 23.683], [4.227, 0.092, 18.854], [0.638, 7.604, 21.068], [9.491, 3.478, 22.942], [1.43, 5.958, 18.736], [7.976, 3.642, 19.176], [7.936, 7.65, 19.676], [6.899, 1.835, 18.331], [1.909, 0.194, 19.46], [5.118, 6.013, 20.53], [-0.217, 1.876, 21.977], [4.824, 5.318, 24.193], [8.639, 6.953, 21.496], [5.13, 1.82, 22.482], [1.856, 8.825, 18.76], [3.137, 8.91, 24.151], [5.209, 9.546, 20.656], [9.885, 5.442, 22.306], [7.163, 7.096, 22.977], [4.342, 2.762, 17.449], [8.672, 9.436, 20.619], [6.021, 3.849, 19.932], [6.209, 4.32, 25.167], [9.226, 7.621, 18.334], [-0.071, 7.019, 23.447], [5.057, 9.361, 24.133], [8.419, 0.377, 19.257], [2.085, 2.106, 18.517], [6.971, 2.185, 23.234], [5.792, 5.54, 22.367], [3.3, 9.96, 21.221], [3.281, 7.095, 21.886], [1.549, 1.981, 23.068], [6.612, 9.264, 19.068], [2.301, 0.053, 22.896], [5.622, 7.389, 24.303], [4.328, 7.844, 19.583], [6.004, 2.134, 16.328], [3.389, 4.986, 20.428], [5.942, -0.226, 22.516], [4.183, 3.605, 23.17], [8.57, -0.263, 17.371], [3.07, 6.05, 24.695], [2.548, 3.731, 21.905], [6.7, 8.226, 16.579], [7.591, 9.89, 15.723], [8.105, 8.776, 23.594], [9.449, 0.31, 23.038], [5.717, 0.087, 16.426], [8.462, 1.905, 25.273], [6.188, 7.807, 21.286], [1.398, 5.144, 22.661], [4.017, 0.796, 23.72], [0.617, 4.146, 18.91], [9.545, 3.479, 17.824], [7.739, 0.434, 24.154], [7.532, 1.466, 15.104], [9.806, 8.765, 22.308], [7.863, 3.561, 24.368], [8.777, 2.115, 20.31], [6.841, 6.448, 14.063], [7.007, 3.842, 16.722], [2.02, 7.177, 23.451], [1.016, 9.108, 23.199], [5.002, 2.148, 19.38], [2.225, 7.256, 20.045], [4.36, 7.213, 17.069], [9.799, 9.826, 15.064], [2.605, 6.203, 16.356], [6.598, 1.554, 12.953], [9.398, 4.792, 20.105], [-0.023, 9.041, 17.338], [7.629, 3.816, 13.641], [8.797, 5.576, 16.131], [1.496, 0.034, 16.613], [0.169, 2.001, 15.478], [7.074, 9.245, 13.875], [-0.058, 0.236, 18.907], [9.7, 6.433, 15.24], [6.017, 1.034, 20.628], [8.134, 1.429, 11.474], [6.268, 6.059, 16.595], [9.829, 6.199, 11.659], [8.943, 3.406, 15.573], [8.814, 7.671, 14.884], [1.351, 1.055, 15.509], [0.424, 6.972, 15.975], [2.8, 4.132, 13.596]]}, "run_times": ["melt and quench of 2 cells with the learned potential PET-MAD, 64 runs (166 atoms): 2,109 to 5,119 s each on 4 vCPUs (AMD EPYC, Intel Xeon).", "r²SCAN relaxation, 128 runs (166 atoms): 110 to 1,414 s each on 16 vCPUs (AMD EPYC, Intel Xeon).", "HSE06 single point, 4 runs (166 atoms): 738 to 1,141 s each on 16 vCPUs (Intel Xeon)."]}